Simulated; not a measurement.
{"formula": "KAgNpS3", "space_group": "Cmcm", "property": "lattice thermal conductivity", "of": {"temperature_K": 300}, "method": {"name": "the phonons' Boltzmann equation with three-phonon, four-phonon and isotope scattering but none by spins, and wave-like tunnelling between branches, on forces from r²SCAN", "program": "The DFT code, phono3py 4.13 and FourPhonon 1.3, with our own scripts for the force constants", "known_error": "In our test of r²SCAN near 300 K on 44 crystals that are bonded in three dimensions, it lay typically 13% above single crystals' measured values and 50% above polycrystals', and one in ten was off by a factor of 2. None of those was a metal or a magnet, or held hydrogen."}, "notes": ["The conductivity is a mean over directions, for the perfect lattice as it is at 0 K, whether or not that survives to this temperature.", "The force constants were fitted to the forces in 110 randomly displaced supercells, with Born charges found by perturbation theory with PBEsol+U, on the crystal as relaxed in that, with a U of 4 eV on Np.", "The forces are those of the ferromagnetic state that was calculated, at 0 K. Heat that the spins carry is left out, and so is their scattering of phonons. That scattering would lower the lattice's part, above all where the spins are disordered. In our test at 300 K, MnF₂, MnO and MnTe, and NiO and Fe₂O₃ with a U, came out at 0.7 to 1.4 times their measured conductivities, but Cr₂O₃ at 3.4 times.", "The strongest bonds set the cubic forces' share, which says little of a loosely held atom.", "The carriers' medians are weighted by the heat that each mode carries, and that of the free path needn't be the product of the other two. These medians follow whichever modes still carry the heat, so more scattering can raise them.", "The carriers' speed along a direction is only its part that way, and the figures that name no direction are of the mean.", "Branches are counted from the lowest at each wavevector.", "The phonons' mesh has 750 wavevectors, and a listed mode's share of the heat is that of all its equivalent wavevectors together. The modes nearest Γ also stand for the longer waves that the mesh misses, so their shares, and those of the lowest frequencies, depend on the mesh. The four-phonon rates are sampled at random, so the lifetime and share of a mode that is scattered mostly that way can be far off.", "Tunnelling between branches is in the conductivity, and is left out of the shares of the heat and of the medians.", "An element's sites are numbered in the order in which the structure lists them.", "The heat capacity and the diffusivity too are the vibrations' alone.", "Np is taken as one isotope, and the defects that radioactive decay leaves in a real crystal, which lower its conductivity, are left out.", "Wavevectors q are in the reciprocal axes of the conventional cell. After ≡ comes the shortest equivalent one.", "The vibrations are calculated without spin–orbit coupling, which can shift them with such heavy atoms.", "We haven't tested the vibrations of any compound of Np, Pu, Am or Cm against measurement.", "The remaining notes are on the crystal's structure and ground state.", "A partly filled 5f shell has several states in r²SCAN, and a calculation can end in one that is up to 0.1 eV per atom above the lowest, with another gap and another ranking of the magnetic orders.", "The ground state's moments on neptunium are the spins alone, without the orbital moments that spin–orbit coupling brings. The real moments on neptunium, and their order, may be quite different, or they may vanish.", "r²SCAN puts the filled 5f levels of neptunium too high and the empty ones too low, so the real gap may be much wider than r²SCAN's.", "With spin–orbit coupling a gap in r²SCAN is usually too narrow, so it needn't be nearer the real one than the gap without.", "r²SCAN can choose the wrong magnetic order, or give one to a crystal that really has none."], "caution": "The crystal's structure or ground state is in some doubt; see the notes after the results.", "structure": {"cell": {"a": 4.104, "b": 14.027, "c": 10.491}, "sites": [["K", "4c", 0, 0.2612, 0.25], ["Ag", "4c", 0, 0.5465, 0.25], ["Np", "4a", 0, 0, 0], ["S", "4c", 0, 0.9382, 0.25], ["S", "8f", 0, 0.3743, 0.5404]], "relaxed_in": "r²SCAN", "starting_structure": "a measured one from the Crystallography Open Database"}, "values": {"conductivity_W_per_m_K": 1.9, "conductivity_by_axis_W_per_m_K": {"a": 2.7, "b": 0.56, "c": 2.3}, "isotopically_pure_conductivity_W_per_m_K": 1.9, "conductivity_in_100_nm_grains_W_per_m_K": 1.4, "conductivity_by_axis_within_one_100_nm_grain_W_per_m_K": {"a": 2.0, "b": 0.43, "c": 1.7}, "frequency_below_which_heat_is_carried_in_100_nm_grains_cm-1": {"50%": 45, "90%": 103}, "percent_of_heat_by_the_lowest_three_branches_in_100_nm_grains": 52, "lattice_thermal_diffusivity_mm2_per_s": 1.2, "isochoric_heat_capacity_MJ_per_m3_K": 1.55, "heat_carriers": {"median_free_path_nm": 21, "median_speed_km_per_s": 2.0, "median_lifetime_ps": 11, "percent_of_heat_capacity_that_carries_half_the_heat": 1.2}, "heat_carriers_along_the_best_direction": {"median_speed_km_per_s": 1.5, "median_lifetime_ps": 10.0, "percent_of_heat_capacity_that_carries_half_the_heat": 0.98}, "heat_carriers_along_the_worst_direction": {"median_speed_km_per_s": 1.1, "median_lifetime_ps": 17, "percent_of_heat_capacity_that_carries_half_the_heat": 0.25}, "frequency_below_which_heat_is_carried_cm-1": {"50%": 37, "90%": 95}, "percent_of_heat_by_frequency_cm-1": {"0 to 20": 13, "20 to 40": 41, "40 to 60": 19, "60 to 80": 10, "80 to 100": 9, "100 to 120": 3, "120 to 140": 1, "over 140": 5}, "percent_of_heat_by_branch": {"1": 14, "2": 23, "3": 25, "4": 8, "5": 4, "6": 1, "7 to 36": 25}, "modes_that_carry_the_most_heat": [{"branch": 3, "at": "q = (1/15, 0, 0)", "equivalent_wavevectors": 2, "frequency_cm-1": 22, "speed_km_per_s": 4.0, "lifetime_ps": 74, "percent_of_heat": 4.5}, {"branch": 3, "at": "q = (0, 0, 1/5)", "equivalent_wavevectors": 2, "frequency_cm-1": 29, "speed_km_per_s": 4.2, "lifetime_ps": 30, "percent_of_heat": 2.6}, {"branch": 3, "at": "q = (1/15, 1/5, 1/5)", "equivalent_wavevectors": 8, "frequency_cm-1": 35, "speed_km_per_s": 3.7, "lifetime_ps": 15, "percent_of_heat": 2.5}, {"branch": 3, "at": "q = (1/15, 0, 1/5)", "equivalent_wavevectors": 4, "frequency_cm-1": 34, "speed_km_per_s": 3.9, "lifetime_ps": 22, "percent_of_heat": 2.3}, {"branch": 2, "at": "q = (1/15, 0, 0)", "equivalent_wavevectors": 2, "frequency_cm-1": 13, "speed_km_per_s": 2.3, "lifetime_ps": 120, "percent_of_heat": 2.3}, {"branch": 2, "at": "q = (1/15, 0, 1/5)", "equivalent_wavevectors": 4, "frequency_cm-1": 23, "speed_km_per_s": 2.7, "lifetime_ps": 42, "percent_of_heat": 2.1}, {"branch": 2, "at": "q = (0, 0, 1/5)", "equivalent_wavevectors": 2, "frequency_cm-1": 14, "speed_km_per_s": 2.2, "lifetime_ps": 89, "percent_of_heat": 2.1}, {"branch": 3, "at": "q = (0, 1/5, 1/5)", "equivalent_wavevectors": 4, "frequency_cm-1": 30, "speed_km_per_s": 4.1, "lifetime_ps": 17, "percent_of_heat": 2.1}], "heat_capacity_weighted_anharmonic_linewidth_percent_of_frequency": 3.6, "that_linewidth_without_four_phonon_scattering_percent": 2.0, "cubic_forces_at_classical_thermal_displacements_percent_of_harmonic": 22, "four_phonon_percent_of_heat_carrying_phonons_scattering": 21, "tunnelling_percent_of_conductivity": 6}, "ground_state": {"method": "r²SCAN", "program": "dft", "energy_above_hull_meV_per_atom": 0, "magnetic_order": "ferromagnetic", "kind_of_order_is_decided_in_this_method": false}, "notes_on_the_results": {"notes": ["The conductivity would be 32% higher without four-phonon scattering, and 1% lower in the relaxation-time approximation.", "Our own correction for the longest sound waves, which phono3py's mesh samples poorly, gives 11% of the conductivity.", "The grains' walls are taken to scatter every phonon. The conductivity in grains includes 0.12 W/(m K) of tunnelling, which was calculated again with the walls' scattering added to the modes' widths. The values by axis within one grain include tunnelling.", "Tunnelling isn't calculated again for the mean values without four-phonon scattering and with one isotope of each element, but is held at 0.12 W/(m K).", "By the fitted force constants, the lowest optical mode at Γ is 47 cm⁻¹, moving the atoms mostly along b, with 78% of its kinetic energy on Ag and 14% on S; and the lowest mode of the waves that double the cell, at the zone-boundary point q = (1, 0, 0) ≡ (0, 1, 0), is 17 cm⁻¹, moving the atoms mostly along c, with 54% of its kinetic energy on Np, 24% on Ag and 21% on S (14% on S2). Under 40 cm⁻¹ the fit can be off by tens of cm⁻¹, and can hide a weak instability. A mode can be low because its atoms are heavy, so these shares needn't show which atom is held most loosely.", "A separate calculation of its harmonic spectrum, by frozen waves, found no imaginary mode at its own wavevectors.", "The remaining notes are on the crystal's structure and ground state.", "The magnetic order is undecided, since the lowest states are too close to rank with confidence."]}, "run_times": {"this_property": ["Drawing of randomly displaced supercells: 1 s on 4 vCPUs (AMD EPYC).", "r²SCAN single point, 110 runs (spin-polarised): from 2.1 min (36 atoms, 8 k-points) to 34 min (60 atoms, 24 k-points) on 16 vCPUs (AMD EPYC), summing to 17 h.", "r²SCAN single point, 12 runs (60 atoms, spin-polarised): from 3.1 min (2×2×2 k-mesh) to 2.0 h (24 k-points) on 32 vCPUs, summing to 6.7 h.", "r²SCAN single point, with its SCF unconverged, 6 runs (60 atoms, spin-polarised): from 12 min (2×2×2 k-mesh) to 50 min (24 k-points) on 16 vCPUs (AMD EPYC), summing to 2.1 h.", "PBEsol+U single point, 5 runs (12 atoms, spin-polarised): from 11 s (24 k-points, light settings) to 55 s (144 k-points) on 4 vCPUs (AMD EPYC), summing to 2.4 min.", "PBEsol+U search for the lowest filling of the orbitals, 2 runs (12 atoms, spin-polarised, light settings): 14 s (12 k-points) and 2.6 min (10 k-points) on 4 vCPUs (AMD EPYC).", "PBEsol+U relaxation (12 atoms, 48 k-points, spin-polarised, 7 steps): 2.5 min on 4 vCPUs (AMD EPYC).", "PBEsol+U single point with band energies, 2 runs (12 atoms, 144 k-points, spin-polarised): 22 s (bands at 52 k-points) and 30 s (bands at 27 k-points) on 16 vCPUs (AMD EPYC).", "PBEsol+U DFPT permittivity and Born charges with their ground state (12 atoms, 96 k-points, 96-point k-mesh for the field's response in a reduced basis, spin-polarised): 4.5 min on 16 vCPUs (AMD EPYC).", "phono3py and FourPhonon, phonon Boltzmann transport with three-phonon scattering and randomly sampled four-phonon processes, after a fit of force constants to given forces (12 atoms, 750 three-phonon q-points): 9.5 min on 16 vCPUs (Intel Xeon).", "Together these used 519 vCPU-hours."]}}